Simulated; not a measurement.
{"formula": "SrRh2O4", "space_group": "Pmmn", "property": "surface energy and band edges", "of": {"face": "(0 1 1)", "termination": "half a plane of Rh, with 2 O at 0.37 Å and Sr at 1.02 Å beneath it as cut"}, "method": {"name": "r²SCAN on a slab, with HSE06 for the band edges that are marked so", "program": "dft", "known_error": "In our tests on ten faces, ionisation energies were on average 0.4 eV off in HSE06 and 0.8 in r²SCAN, and up to 1.1 and 1.7 too low (MgO), and seven faces' affinities 0.3 and 0.4 eV off on average, and up to 0.9 and 1.2; the surface energy is untested."}, "notes": ["The band edges given are the crystal's own.", "The surface stress is rough: in our test on one face of a metal, it went from 0.8 to 1.9 N/m with the mesh and the thickness.", "The cut leaves half of one plane on each side, and a face that ends in a whole plane can have very different values.", "The cut breaks 15.5 Rh–O (2.04 to 2.09 Å) and 5.2 Sr–O (2.43 Å) bonds per nm², for the two new faces together.", "The slab is bare and stoichiometric. A learned potential (PET-OMat) chose its cut and starting positions, from which r²SCAN relaxed it, with its middle held. A reconstruction may have been missed.", "The remaining notes are on the crystal's structure and ground state.", "In our tests on compounds of Rh, Ir, Pd, Pt or Au with oxygen or a halogen, the gap in r²SCAN was typically 30 to 50% narrower than HSE06's, which may itself be too wide."], "caution": "Some of these results are doubtful; see the notes after them.", "structure": {"origin_choice": 2, "cell": {"a": 6.176, "b": 11.326, "c": 5.357}, "sites": [["Sr", "2a", 0.25, 0.25, 0.1433], ["Sr", "2b", 0.25, 0.75, 0.463], ["Rh", "4c", 0, 0, 0], ["Rh", "4e", 0.25, 0.0055, 0.502], ["O", "4e", 0.25, 0.0923, 0.8355], ["O", "4e", 0.25, 0.5861, 0.1706], ["O", "8g", 0.0039, 0.5939, 0.6658]], "relaxed_in": "r²SCAN", "starting_structure": "a calculated one from the Materials Project", "slab": {"atoms": 140, "thickness_A": 24.2, "surface_cell": {"a": 6.18, "b": 12.53, "gamma": 90.0}}}, "values": {"surface_energy_J_per_m2": 1.54, "ionisation_energy_eV": 4.57, "electron_affinity_eV": 2.86, "ionisation_energy_hse06_eV": 5.2, "electron_affinity_hse06_eV": 2.02, "work_function_eV": 4.37, "gap_at_face_eV": 0.0, "tensile_surface_stress_averaged_over_directions_N_per_m": 1.3, "outer_atoms_move_out_from_slab_middle_A": {"Rh": {"least": -0.38, "greatest": -0.17}}}, "ground_state": {"method": "r²SCAN", "program": "dft", "energy_above_hull_meV_per_atom": 5, "magnetic_order": "none"}, "notes_on_the_results": {"notes": ["Those differ slightly, which adds to the error of any difference between the runs, and can by itself fail a check.", "Relaxing forms new Rh–O bonds of 2.02 Å in place of severed ones.", "It moves O atoms by up to 2.5 Å, so the values are of a face that has rearranged, and may no longer end as it was cut.", "The face has states of its own at the Fermi level. Moments or a larger reconstruction could open a gap and lower the energy.", "HSE06 was run on a mesh that is coarse for a slab with no gap, so its band edges are less sure.", "Another cut of this face gives 1.45 J/m², as the mean of its two sides.", "The remaining notes are on the crystal's structure and ground state.", "The crystal lies 5 meV per atom above another structure of this formula, one built by analogy with a form of CaRh₂O₄, in space group Pnma."]}, "run_times": {"this_property": ["The learned potential PET-OMat, first guess at the structure, which DFT may not use (28 atoms): 8 s on 4 vCPUs (Intel Xeon).", "The learned potential PET-OMat, screening and relaxations of candidate slabs, 4 runs: from 2.0 min (at most 128 atoms, 1 face) to 8.4 min (at most 128 atoms, 13 faces) on 16 vCPUs (AMD EPYC), summing to 15 min.", "r²SCAN relaxation in a fixed cell, 14 runs (cell with vacuum): from 36 s (56 atoms, 6 k-points, 6 steps) to 8.1 min (140 atoms, 8 k-points, 6 steps) on 16 vCPUs (Intel Xeon), summing to 49 min.", "r²SCAN single point, 2 runs (56 atoms, cell with vacuum): 96 s (8 k-points) and 11 min (55 k-points) on 16 vCPUs (Intel Xeon).", "r²SCAN single point (112 atoms, 55 k-points, cell with vacuum): 27 min on 32 vCPUs (Intel Xeon).", "r²SCAN single point, 17 runs: from 23 s (56 atoms, 8 k-points, cell with vacuum) to 15 min (140 atoms, 45 k-points, cell with vacuum) on 16 vCPUs, summing to 54 min.", "r²SCAN single point (28 atoms, 40 k-points): 26 s on 4 vCPUs (Intel Xeon).", "r²SCAN single point with band energies (112 atoms, 55 k-points, bands at 22 k-points, cell with vacuum): 41 min on 32 vCPUs (Intel Xeon).", "HSE06 single point with band energies (28 atoms, 24 k-points, bands at 5 k-points): 77 s on 16 vCPUs (Intel Xeon).", "r²SCAN single point with band energies, 2 runs (28 atoms, 24 k-points, bands at 1 k-point): 21 to 23 s each on 4 vCPUs (Intel Xeon).", "r²SCAN single point with band energies, 4 runs (bands at 14 k-points, cell with vacuum): from 5.0 min (84 atoms, 45 k-points) to 20 min (140 atoms, 45 k-points) on 16 vCPUs (Intel Xeon), summing to 40 min.", "HSE06 single point (56 atoms, 8 k-points, cell with vacuum): 1.7 h on 16 vCPUs (Intel Xeon).", "HSE06 single point, 4 runs (cell with vacuum): from 7.1 min (56 atoms, 8 k-points) to 25 min (84 atoms, 8 k-points) on 16 vCPUs (Intel Xeon), summing to 48 min.", "Together these used 123 vCPU-hours.", "These runs were for 5 cuts of its faces together."]}}